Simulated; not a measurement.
{"formula": "MnCu15Au4", "space_group": "P4/mmm", "property": "relaxed structure and formation energy", "method": {"name": "r²SCAN", "program": "our DFT code", "known_error": "On magnetic metals in our tests, it missed measured formation enthalpies by 0.08 eV per atom and volumes by 2% on average. Its competing phases and elements may have used any of our builds. Put on one zero, their energies agreed within 0.13 meV per atom in nine of ten, but about one magnetic run in fifty ended in another state."}, "notes": ["A learned potential took the relaxation's first steps, and DFT finished it. No distortion of lower symmetry was looked for, except any that an order of spins or orbitals brings, so the crystal may be unstable against one.", "The values with spin–orbit coupling rest on a further run, with no atom moved and the spins started along c. All the others leave it out. In our tests on six compounds, our DFT code and VASP differed by 0.01 eV per atom on average in the coupling's effect on the formation energy.", "The hull is built from a list of measured and predicted phases of these elements, in the same method. Most of those were relaxed by a learned potential and then loosely by DFT, which in a few left the potential's cell as it was.", "In our tests the cohesive energies of 22 transition metals missed by 0.4 eV per atom on average, and a compound carries its elements' errors in proportion.", "The states at the Fermi level are averaged over about 0.1 eV.", "A label such as Cu1 counts that element's sites, in the structure's order.", "The formation energy is relative to antiferromagnetic δ-Mn (lower in r²SCAN than its usual form), fcc Cu and fcc Au.", "Our list of phases has no other structure of this formula, so none was compared.", "r²SCAN can give a metal moments that are too large, or that the real one lacks, and can choose the wrong order."], "values": {"formation_energy_eV_per_atom": -0.036, "energy_above_hull_meV_per_atom": 25, "cohesive_energy_eV_per_atom": 3.8, "band_gap_eV": 0.0, "states_at_fermi_level_per_eV_per_atom": 0.3, "unenhanced_sommerfeld_coefficient_mJ_per_K2_per_mol_of_atoms": 0.72, "density_g_per_cm3": 11.58, "volume_Å3_per_atom": 12.88, "magnetic_order": "antiferromagnetic", "kind_of_order_is_decided_in_this_method": true, "net_moment_μB_per_formula_unit": 0.0, "formation_energy_with_spin_orbit_eV_per_atom": -0.047, "band_gap_with_spin_orbit_eV": 0.0, "states_at_fermi_level_with_spin_orbit_per_eV_per_atom": 0.31, "dimensions_of_bonding": 3, "is_polar": false, "nearest_neighbours_Å": {"Cu–Cu": 2.58, "Mn–Cu": 2.58, "Cu–Au": 2.63}, "neighbours": {"Mn": "12 Cu (8 at 2.58 and 4 at 2.63 Å) [cuboctahedron]", "Cu1": "8 Cu at 2.58 Å and 4 Mn at 2.63 Å [cuboctahedron]", "Cu2, Cu3, Cu4 and Cu6": "8 Cu at 2.63 to 2.65 Å and 4 Au at 2.63 to 2.64 Å [cuboctahedron]", "Cu5": "2 Mn at 2.58 Å, 8 Cu (2 at 2.58, 4 at 2.63 and 2 at 2.65 Å) and 2 Au at 2.66 Å [cuboctahedron]", "Au1 and Au2": "12 Cu at 2.63 to 2.66 Å [cuboctahedron]"}, "shortest_distances_of_other_pairs_Å": {"Mn–Au": 3.69, "Mn–Mn": 3.72, "Au–Au": 3.72}, "lowest_mixture_of_other_formulas": [{"formula": "Cu", "share_of_atoms": 0.45}, {"formula": "Cu3Au", "space_group": "Pm-3m", "share_of_atoms": 0.4, "formation_energy_eV_per_atom": -0.041, "structure_is_from": "the Materials Project"}, {"formula": "MnAu2", "space_group": "I4/mmm", "share_of_atoms": 0.15, "formation_energy_eV_per_atom": -0.299, "structure_is_from": "the Materials Project"}], "energy_above_that_mixture_meV_per_atom": 25}, "structure": {"cell": {"a": 3.716, "c": 18.654}, "sites": [["Mn", "1a", 0, 0, 0], ["Cu", "1c", 0.5, 0.5, 0], ["Cu", "2e", 0, 0.5, 0.5], ["Cu", "2h", 0.5, 0.5, 0.1972], ["Cu", "2h", 0.5, 0.5, 0.399], ["Cu", "4i", 0, 0.5, 0.096], ["Cu", "4i", 0, 0.5, 0.2984], ["Au", "2g", 0, 0, 0.1978], ["Au", "2g", 0, 0, 0.3993]], "relaxed_in": "r²SCAN", "before_relaxation": {"source": "a calculated one from the Alexandria database", "space_group": "P4/mmm", "cell": {"a": 3.78, "c": 18.675}, "sites": [["Mn", "1a", 0, 0, 0], ["Cu", "1c", 0.5, 0.5, 0], ["Cu", "2e", 0, 0.5, 0.5], ["Cu", "2h", 0.5, 0.5, 0.1955], ["Cu", "2h", 0.5, 0.5, 0.3982], ["Cu", "4i", 0, 0.5, 0.0942], ["Cu", "4i", 0, 0.5, 0.2975], ["Au", "2g", 0, 0, 0.1964], ["Au", "2g", 0, 0, 0.3989]]}}, "run_times": {"relaxation_and_ground_state": ["The learned potential PET-OMat, first guess at the structure, which DFT may not use (20 atoms): 6 s on 4 vCPUs (AMD EPYC).", "Our DFT code, r²SCAN single point, 2 runs (20 atoms, spin-polarised): 31 s (36 k-points) and 47 s (128 k-points, light settings) on 4 vCPUs (Intel Xeon).", "Our DFT code, r²SCAN single point, 10 runs (spin-polarised): from 20 s (20 atoms, 162 k-points, light settings) to 2.5 min (40 atoms, 450 k-points) on 16 vCPUs (Intel Xeon), summing to 9.4 min.", "Our DFT code, r²SCAN relaxation, 3 runs (spin-polarised): from 33 s (20 atoms, 144 k-points, 6 steps) to 4.3 min (40 atoms, 450 k-points, 5 steps) on 16 vCPUs, summing to 6.2 min.", "Our DFT code, r²SCAN single point with band energies (40 atoms, 450 k-points, bands at 74 k-points, spin-polarised): 4.3 min on 16 vCPUs (Intel Xeon).", "Our DFT code, r²SCAN single point with density of states (40 atoms, 64 k-points, 512-point k-mesh for the density of states, spin-polarised): 1.8 min on 16 vCPUs (Intel Xeon).", "Our DFT code, r²SCAN+SOC single point with density of states (40 atoms, 64 k-points, 512-point k-mesh for the density of states): 11 min on 16 vCPUs (Intel Xeon).", "Together these used 8.9 vCPU-hours."]}}